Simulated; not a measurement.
{"formula": "Ca6Tl5Sn", "space_group": "Cmmm", "property": "Mössbauer parameters", "of": {"nucleus": "119Sn"}, "method": {"name": "r²SCAN", "program": "dft", "known_error": "In our tests its isomer shifts missed 27 measured ones by 0.12 mm/s on average, and its splittings were typically a quarter off, and too large for tin(II)."}, "notes": ["The parameters are for atoms at rest. Velocities are for the γ ray of 23.87 keV. The splitting has the sign of eQVzz, for the excited level's tabulated quadrupole moment Q of −132 mb (Stone, IAEA, INDC(NDS)-0833, 2021).", "The isomer shift is against CaSnO₃ or SnO₂, from the density at the nucleus by a straight line that is fitted to the measured shifts of 27 sites. How well it ranks similar crystals hasn't been tested.", "Spin–orbit coupling is left out, which can move the gradients at and beside Tl and Sn. In our tests it moved some heavy elements' by next to nothing, and Bi's in Bi₂Se₃ by over half."], "structure": {"cell": {"a": 5.467, "b": 16.433, "c": 7.664}, "sites": [["Ca", "4k", 0, 0, 0.2541], ["Ca", "8n", 0, 0.3352, 0.2497], ["Tl", "2b", 0.5, 0, 0], ["Tl", "4i", 0, 0.167, 0], ["Tl", "4j", 0, 0.1725, 0.5], ["Sn", "2c", 0.5, 0, 0.5]], "relaxed_in": "r²SCAN", "starting_structure": "a calculated one from the Alexandria database"}, "values": {"sites": {"Sn": {"isomer_shift_mm_per_s": 2.12, "quadrupole_splitting_mm_per_s": 0.08, "Vzz_1e21_V_per_m2": -0.92, "asymmetry": 0.33, "Vzz_axis": "along a"}}}, "ground_state": {"method": "r²SCAN", "program": "dft", "energy_above_hull_meV_per_atom": 9, "magnetic_order": "none"}, "notes_on_the_results": {"notes": ["At Sn, a coarser mesh of k-points changes the quadrupole splitting by 0.02 mm/s.", "By Löwdin's projections, Sn's valence shell holds 1.48 s and 3.10 p electrons, of which the p orbital along the axis of Vzz holds 1.05 electrons, and the two across it 1.03 each on average. These counts move charge from anions to cations, so they compare only between sites with like neighbours, and to about 0.03 electron. In our tests an imbalance of under 0.2 electron followed the gradient poorly. In a few test crystals an s electron was worth about +3.6 mm/s of shift, and a p electron −0.4."]}, "run_times": {"this_property": ["r²SCAN single point with electric field gradients, 2 runs (12 atoms): 11 s (270 k-points) and 17 s (540 k-points) on 16 vCPUs (Intel Xeon).", "r²SCAN single point (12 atoms, 270 k-points): 34 s on 16 vCPUs (Intel Xeon).", "Together these used 17 vCPU-minutes."]}}